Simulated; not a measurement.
{"formula": "Mg2HfO4", "space_group": "C2/m", "property": "point defect", "of": {"defect": "Dy on Mg's site"}, "method": {"name": "r²SCAN supercell at one k-point, searched from several starting structures in PBEsol, corrected for its size, and set against HSE06's band edges, with the 4f electrons of Dy held in the core, as many as Dy³⁺ has", "program": "VASP 6.6.1, with our DFT code for the band edges and the permittivity, and pydefect 0.10.1 for the correction", "known_error": "This sort of defect wasn't checked systematically, but donors' levels deeper than 0.1 eV were 0.4 eV from measured ones on average, and anion vacancies' 0.6 eV; any level at which the 4f shell of Dy gains or loses an electron is missing, and so is any charge that needs one; formation energies were 0.5 eV off for Schottky and Frenkel pairs, nearly all in halides, and a like calculation of neutral oxygen vacancies was 0.8 eV off."}, "notes": ["Charges from +1 to −1 were calculated, in a supercell of 63 atoms whose images lie 9.8 Å apart. There, at one mean-value k-point, away from Γ, VASP relaxed eleven defect structures with PBEsol, and then, with r²SCAN, the best at each charge that the defect held. A relaxation stops, often at its first step in the second functional, once it is predicted to gain under 4 meV more in the first or 8 meV in the second, and that gain is counted. One that runs out of steps may have up to 50 meV left. The size correction (after Kumagai and Oba) uses a static permittivity of 5.6 to 19.1 by axis.", "The 4f electrons of Dy are held in the core, so any band edge, level or trapping that they would bring is left out.", "The remaining notes are on the crystal's structure and ground state.", "The gap in r²SCAN is typically 20 to 30% too narrow, by our tests."], "caution": "Some of these results are doubtful; see the notes after them.", "values": {"host_band_gap_eV": 5.49, "stable_charges": [1, 0], "further_charges_may_be_stable": true, "transition_levels": [{"charges": "+1/0", "above_valence_band_eV": 4.64, "below_conduction_band_eV": 0.85, "kind": "electron localised at the defect"}], "formation_energy_with_fermi_level_at_valence_band_top_eV": {"+1": -3.15, "0": 1.49, "-1": 7.5}, "formation_energy_with_fermi_level_in_mid_gap_eV": -0.4, "growth_for_these_energies": {"favours_the_defect": "most", "chemical_potentials_from_elements_at_0_K_eV": {"Dy": -1.47, "Mg": -0.28}, "in_equilibrium_with": ["the phases into which the crystal would decompose, in its place", "solid HfO₂ from the Materials Project", "solid MgO from the Materials Project", "solid Hf₆O (structure by analogy)", "solid Dy₄Hf₃O₁₂ (structure by analogy)"]}, "unpaired_electrons_outside_4f_shells": {"+1": 0, "0": 1}, "capture_of_a_carrier": {"charge_before": 0, "captures": "hole", "zero_phonon_line_eV": 4.64, "relaxation_energy_eV": 1.37, "mean_phonon_energy_meV": 56, "huang_rhys_factor": 24.7, "classical_barrier_to_nonradiative_capture_eV": 1.94, "emission_peak_if_radiative_eV": 3.27, "emission_width_at_300_K_eV": 0.73}}, "structure": {"cell": {"a": 10.979, "b": 3.302, "c": 5.133, "beta": 106.39}, "sites": [["Mg", "4i", 0.3538, 0, 0.4777], ["Hf", "2a", 0, 0, 0], ["O", "4i", 0.1628, 0, 0.3217], ["O", "4i", 0.4478, 0, 0.2057]], "relaxed_in": "r²SCAN", "starting_structure": "a calculated one from the Alexandria database"}, "ground_state": {"method": "r²SCAN", "program": "our DFT code", "energy_above_hull_meV_per_atom": 90, "magnetic_order": "none"}, "notes_on_the_results": {"notes": ["Aligned by the mean electrostatic potential, HSE06's valence-band top lies 0.76 eV below r²SCAN's, and its conduction-band bottom 0.26 eV above r²SCAN's, whose gap is 4.46 eV with the supercell's settings. These values leave out spin–orbit coupling, which hardly changes the ground state's gap. Unless it is said below, a deep level stays put while those edges move, so its depth changes by that edge's shift.", "At the level (+1/0) the electron is localised on a single Hf (one with 6 O neighbours). Its energy is taken from the orbital that it fills, in the distorted cell with that orbital empty, since r²SCAN would spread it out, and moves with the conduction-band bottom from r²SCAN to HSE06. It isn't known whether the defect can turn negative, since no starting structure put a second electron into the first one's distortion.", "At a charge of +1, it has 5 O at 2.10 to 2.32 Å, where Mg had 5 O at 1.96 to 2.32 Å. At a charge of 0 the defect has the localised electron. 48% of its orbital is on one Hf, with 18% on one Dy and 7% on one O nearby. The Hf's 6 bonds to O, of 2.05 to 2.15 Å, change by between −0.01 and +0.15 Å. The Hf moves 0.21 Å relative to those neighbours.", "These energies put the crystal 90 meV per atom above its competing phases of other formulas, so it is taken as level with them, which narrows the chemical potentials' range or fixes them.", "At a charge of 0 the defect can capture a hole from the valence-band top, which frees 4.64 eV. The atoms then move, by 3.9 amu^½ Å in mass-weighted distance, and give 1.37 eV to phonons, so the emission peaks at 3.27 eV. Of that relaxation, 0.48 eV is the correction for the cell's size, mostly for the ions' polarisation beyond it. The motion and its forces are only those within the cell. By the forces that set off that motion, the phonons' mean energy is 56 meV, and so the Huang–Rhys factor is 25. That makes the band 0.65 eV wide at half its height in the cold, and 0.73 eV at 300 K. The two states' parabolas cross 1.9 eV up, which is the classical barrier to capture without light. Any error in HSE06's gap passes into these energies. Stiff modes rule the phonons' mean energy, so the Huang–Rhys factor is a lower bound. This isn't the light of a transition within Dy's own d or f shells, which wasn't calculated. The hole is taken from its band's edge, though by this method it first traps itself in this crystal, by 0.77 eV, which would lower the zero-phonon line by as much. In our tests in GaN, this method's emission peaks were 0.15 to 0.9 eV too low.", "By this method an electron also traps itself in the perfect crystal, by 0.19 eV, so no more than the rest of its depth binds it to the defect.", "O₂ is taken as no richer than at 1000 K and 1 bar, and all else is at 0 K. With the Fermi level less than 3.15 eV above the valence-band top its energy is below zero, so it would form until it had pushed the Fermi level back. No growth is in equilibrium with so unstable a crystal. Its own atoms' chemical potentials are on average 0.09 eV higher than those that are used, and one element's may be many times that, which would shift the formation energies, but not the levels.", "Only the nearest neighbours are listed, so longer bonds may be left out. HSE06 often makes so wide a gap too narrow, by a few tenths of an eV or, in the widest, by over 2 eV, so levels may lie further from one edge or both than is given, and one just inside the true gap may be missed. The edges' error also passes into the formation energies of charged states, and of those with a shallow or localised carrier."]}, "run_times": {"this_property": ["Our DFT code, r²SCAN single point (7 atoms, 120 k-points): 6 s on 4 vCPUs (AMD EPYC).", "Our DFT code, HSE06 single point with band energies (7 atoms, 72 k-points, bands at 1 k-point): 24 s on 16 vCPUs (AMD EPYC).", "Our DFT code, r²SCAN single point with band energies (7 atoms, 225 k-points, bands at 4 k-points): 8 s on 4 vCPUs (AMD EPYC).", "Our DFT code, r²SCAN DFPT Γ-point phonons, permittivity and Born charges with their ground state (7 atoms, 120 k-points, further k-points of its own for the field's response): 14 s on 16 vCPUs (AMD EPYC).", "pydefect, finite-size charge corrections, 17 runs: 2 to 4 s each on 4 vCPUs (AMD EPYC), summing to 54 s.", "Its runs, timed or not, include those on the perfect crystal, and any on an element, but not those behind its hull of competing phases."]}}